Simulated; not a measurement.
{"title": "A matched pair for the selective deposition of HfO₂: Hf(NEtMe)₄, with butanal as the inhibitor, on W(110) and on Si₃N₄", "precursor": "Hf(NEtMe)₄ [tetrakis(ethylmethylamido)hafnium]", "inhibitor": "butanal", "co-reactant": "H₂O [water]", "series": ["Selective deposition: each precursor, after butanal, on two surfaces. The first is bare W(110), and the second is amorphous Si₃N₄ with 4.3 NH₂ and 4.3 NH per nm²", "Selective deposition: Hf(NEtMe)₄ [tetrakis(ethylmethylamido)hafnium], after each inhibitor, on two surfaces. The first is bare W(110), and the second is amorphous Si₃N₄ with 4.3 NH₂ and 4.3 NH per nm²"], "method": "Plane-wave PAW DFT, on periodic slabs. Learned potentials quenched any glass and proposed the poses and paths, and r²SCAN+rVV10 refined the lowest, so it gives the structures, bond lengths and charges. The other functionals' energies are single points on those structures, with hybrids only where the slab has a gap. A lower pose or path may exist, and only a few sorts of first reaction were searched. On a layer those were up to three sorts at what is left of the surface, and one attack on the inhibitor.", "known_errors": "Such calculations failed our test of whether they predict a measured selectivity. A kinetic rule, which we fixed beforehand, turned their energies into a call of growth on one surface, on the other, or with no selectivity. It was right for 22 of 50 published cases (44%), where always saying “no selectivity” is right for 25. Of the 25 selective cases it got 6 and had 3 backwards, and it called 9 of the other 25 selective. Where all the functionals agreed it was right for 19 of 38. On 24 further cases it got 11, as does that same guess. This tests the slabs, the energies and that rule together, and says nothing of any one energy's accuracy. The simpler comparisons of rates that are given here weren't tested themselves, and neither they nor the methods' agreement should be read as a forecast of whether or where a film grows. Each surface is one small, ideal patch, which is taken to stay as it is. A rate is that of the most reactive site that was found, however scarce, so a face with few such sites can seem as reactive as one with many. Steps, grain boundaries, dirt, later reactions, the precursor's decomposition in the gas and the growth of nuclei are left out, so a ratio of first steps' rates isn't a film's selectivity. This method's transition states missed our check against measurements: r²SCAN+rVV10 put 18 of 19, mostly of small molecules on silicon and metals, lower against the gas than experiments do, and was off by 0.38 eV on average (76% of their mean size, or 3.7 decades in a rate at 250 °C), and rev-vdW-DF2 by 0.30 eV (59%). A second check judged r²SCAN+rVV10's mean errors by pass marks that we fixed beforehand. Its measurements are mostly of small molecules, and its desorptions mostly of weakly bound ones, near 200 K. The 55 free-energy barriers to desorption from metals were 22% off, mostly too high, which passes, but is no better than guessing one value for all (rev-vdW-DF2 was 30% off, mostly too low, and misses). Without Au and Ag r²SCAN+rVV10's error is 32%, which would miss. The 31 on bare oxides and graphite were 18% off, which passes (rev-vdW-DF2 was 29% off, and misses). The 20 prefactors of desorption were 1.5 decades off, mostly too high, which only just passes, but is no better than guessing one value for all. The 16 free-energy barriers to a first reaction on metals were 26% off, mostly too low, which misses (rev-vdW-DF2 was 26% off, mostly too low, and misses). The 14 free-energy barriers to a layer's decomposition on metals were 51% off, mostly too high, which misses, and is no better than guessing one value for all (rev-vdW-DF2 was 50% off, and misses). The worst was four times too high, in a perfect layer that left its fragments no free site, and 3 more layers gave no value. The 10 chances that a precursor reacts at a collision were 4.2 decades off, too high in 8, which misses, and is no better than guessing one value for all (rev-vdW-DF2 was 4.0 decades off, too high in 8, and misses). About half of those references are our estimates from the dose that saturates a face, whereas the calculation is for its best site. The 12 chances that H₂ or CH₄ reacts at a collision with a metal were 1.6 decades off, too high in 12, which passes (rev-vdW-DF2 was 1.0 decades off, too high in 10, and passes). The 43 full layers' densities were 27% off, which misses. On metals the outcome was right for 42 of 43 molecules that react on heating, and 18 of 27 that leave whole, which misses. Another 5 of its slowest cases hadn't ended. No rate was checked for a precursor of Mo, Ru or Hf, on a native oxide, or for any precursor on a layer. The Si₃N₄ slab isn't in its lowest form. The values here count from the slab as it was prepared, unless they say otherwise.", "definitions": "Energies are electronic ones, in eV, with no zero-point term. A binding energy, a top and a reaction energy count from the surface and the molecule apart, and are negative where they lie lower. A reaction's top is its highest saddle, or what stands in for one, and its products may lie higher still. Its barrier is that top above the whole molecule's bound state, as it's given. No barrier was searched between that state and the gas or a path's start, so the desorption barrier is taken as the binding's size. A reaction's values are those of the site where its path was followed, and its product may lie lower at another. A table of the fastest reaction's rates takes each method's own fastest at each temperature. But on a layer each reaction's way in from the gas was followed too, and gives the top where it's the harder step. A layer's loss counts from the intact layer, with any co-reactant apart. It's that of one of the better-held molecules, so a weaker one may go sooner, and the last ones later. A method that has no value for it is given r²SCAN+rVV10's in the fates. Those and the uptakes are a freshly dosed layer's, before any co-reactant. A star marks what is bound to the surface, and ·H a molecule or ligand that has taken up a hydrogen.", "rates": {"about": "Rates are by transition-state theory, from each named method's energies on r²SCAN+rVV10's structures, with a value for each temperature. The spread is the range of the methods' logarithms. rev-vdW-DF2 and optB88-vdW are close kin, so their agreement shows little. Gases are ideal, with their translation, rigid rotation, symmetry number and spin. Calculated vibrations are r²SCAN+rVV10's harmonic ones, of the whole molecule and of the surface's light atoms that it engages. A small imaginary one counts as real, and any under 50 cm⁻¹ is raised to that. Estimated vibrations come from a rule of ours, which turns a gas's rigid motions into soft vibrations and is fitted to calculated ones, so their prefactors are only typical ones. On 919 calculated states, most of them outside that fit, it misses the free energy's thermal part by 12% on average (about 13-fold in a rate at 280 °C), and by far more with bulky ligands, so it's shifted to match a like calculated state where there is one. For a bulky precursor that is bonded or reacting on an insulator's layer, that shift instead comes from fits of ours to how tightly its structure is held, made on about 4,000 calculated states. With each face left out in turn, they miss those states' thermal part by 5% on average (about threefold in a rate at 250 °C). They're less sure in the most crowded states, and at a top that is no saddle. On a conductor's layer the same fits are used, and are less sure, since they were made on insulators. They're corrected there by half of their mean miss on the clean face, for that precursor or else for others. Every site is taken to cover 0.2 nm², to match the calculated one, to ignore its neighbours and to trap each molecule that strikes it while it's empty. Desorption follows from that by detailed balance. “At once” marks a constant over kT/h, about 10¹³ s⁻¹, where this theory fails and no spread is given. A reaction's rate is how fast an unreacted site is converted for good, if that were its only reaction. A product can fall back until its by-product leaves, or until a further step uses it up, which is assumed to take a second. Only the time that a site spends unreacted is counted, so a rate can exceed that step's. A layer's group that leaves as a molecule counts as lost only once it's in the gas. An H atom that splits off an arriving molecule on a metal is assumed not to return. The rate includes the wait for a molecule, so it can't exceed the collisions, and methods that all reach that limit may still differ on the barrier. Tunnelling, other conformers and a weakly bound molecule's free gliding are left out, so the spread isn't the whole error. These are single steps on an ideal face, and not rates of growth.", "celsius": [150, 250, 350], "pressures_Pa": {"precursor": 10, "inhibitor": 100, "co-reactant": 100}}, "surfaces": {"W(110)": {"is": "bare W(110)", "work_function_eV": {"r²SCAN+rVV10": 4.99}}, "Si₃N₄": {"is": "amorphous Si₃N₄ with 4.3 NH₂ and 4.3 NH per nm²", "note": "This is one patch of 1.2 nm² of one glass, whose sites differ from each other and from other patches'. Its top has tetrahedra that share an edge, which may be unusually reactive.", "slab's_band_edges_from_the_vacuum_eV": {"r²SCAN+rVV10": {"highest_filled": -4.53, "lowest_empty": -0.76}, "HSE06-D3(BJ)": {"highest_filled": -5.15, "lowest_empty": -0.75}}}}, "precursor_on_the_clean_surfaces": {"W(110)": {"cell": "1.13 nm², 64 atoms before the gas, 3×3 k-points and 510 eV", "doubts": ["Some of these results are doubtful; see the notes after them."], "whole_molecule": {"held_by": "3 bonds between its Hf and the face's W and 3 bonds between its N and the face's W", "shortest_distances_Å": {"its Hf to the face's W": 3.0, "its N to the face's W": 2.31}, "its_most_stretched_bond": "Hf–N, by 7%", "bader_charge_of_the_bound_molecule_e": -0.41, "binding_energy_eV": {"r²SCAN+rVV10": -3.84, "rev-vdW-DF2": -3.23, "optB88-vdW": -3.2, "spread": "0.64 eV (17%)"}, "vibrations": "calculated", "desorption": {"log10_prefactor_per_second_at_250_C": 23.9, "log10_rate_constant_per_second": {"r²SCAN+rVV10": [-21.7, -12.9, -7.0], "rev-vdW-DF2": [-14.5, -7.1, -2.2], "optB88-vdW": [-14.1, -6.8, -1.9], "spread": [7.6, 6.1, 5.1]}}}, "fastest_reaction_by_r²SCAN+rVV10_at_250_C": {"equation": "Hf(NEtMe)₄ → C₁₂H₃₁HfN₄* + H*, by C–H scission", "doubts": ["Some of these results are doubtful; see the notes after them."], "sort": "scission of one of its C–H bonds", "lengths_at_its_top_Å": {"C–H, parting": 1.49}, "bader_charge_of_the_gas's_atoms_at_its_end_e": -1.27, "barrier_eV": {"r²SCAN+rVV10": 0.43, "rev-vdW-DF2": 0.41, "optB88-vdW": 0.48, "spread": "0.07 eV (16%)"}, "top_eV": {"r²SCAN+rVV10": -3.41, "rev-vdW-DF2": -2.83, "optB88-vdW": -2.72, "spread": "0.69 eV (20%)"}, "reaction_energy_eV": {"r²SCAN+rVV10": -4.76, "rev-vdW-DF2": -4.0, "optB88-vdW": -3.85, "spread": "0.91 eV (19%)"}, "vibrations": "calculated", "log10_prefactor_per_second_at_250_C": 12.9, "notes_on_the_results": {"doubts": ["On its path the molecule comes near its periodic image, so the values include that contact."]}}, "log10_rate_of_the_fastest_reaction_per_site_per_second": {"r²SCAN+rVV10": [4.1, 4.1, 4.0], "rev-vdW-DF2": [4.1, 4.1, 4.0], "optB88-vdW": [4.1, 4.1, 4.0], "spread": [0.0, 0.0, 0.0]}, "other_reactions": [{"equation": "Hf(NEtMe)₄ → Hf(NEtMe)₃* + NEtMe*", "doubts": ["Some of these results are doubtful; see the notes after them."], "r²SCAN+rVV10": {"reaction_energy_eV": -3.97}, "notes_on_the_results": {"doubts": ["At 250 °C its product mostly falls back.", "On its path the molecule comes near its periodic image, so the values include that contact.", "Its reaction energy is that of a lower form of the product, to which no way was calculated."]}}], "notes_on_the_results": {"doubts": ["The bound molecule comes within 2.4 Å of its periodic image, so its energy includes that contact."]}}, "Si₃N₄": {"cell": "2.33 nm², 210 atoms before the gas, 1×1 k-points and 510 eV", "whole_molecule": {"held_by": "1 bond between its Hf and the face's N and 1 hydrogen bond between its N and the face's H", "shortest_distances_Å": {"its N to the face's H": 2.13}, "bader_charge_of_the_bound_molecule_e": -0.02, "binding_energy_eV": {"r²SCAN+rVV10": -1.25, "rev-vdW-DF2": -0.99, "optB88-vdW": -1.36, "HSE06-D3(BJ)": -1.36, "ωB97M-V": -1.38, "spread": "0.39 eV (31%)"}, "vibrations": "calculated", "desorption": {"log10_prefactor_per_second_at_250_C": 21.3, "log10_rate_constant_per_second": {"r²SCAN+rVV10": [7.7, 10.4, 12.1], "rev-vdW-DF2": [10.9, 12.9, "at once"], "optB88-vdW": [6.4, 9.3, 11.2], "HSE06-D3(BJ)": [6.4, 9.3, 11.2], "ωB97M-V": [6.2, 9.1, 11.1], "spread": [4.7, 3.8, null]}}}, "fastest_reaction_by_r²SCAN+rVV10_at_250_C": {"equation": "N–H* + Hf(NEtMe)₄ → N–Hf(NEtMe)₃* + HNEtMe", "sort": "exchange of its NEtMe with the face's N–H", "lengths_at_its_top_Å": {"N–H, parting": 1.29, "H–N, forming": 1.33, "Hf–N, forming": 2.39}, "barrier_eV": {"r²SCAN+rVV10": 0.48, "rev-vdW-DF2": 0.4, "optB88-vdW": 0.41, "HSE06-D3(BJ)": 0.46, "ωB97M-V": 0.57, "spread": "0.17 eV (35%)"}, "top_eV": {"r²SCAN+rVV10": -0.77, "rev-vdW-DF2": -0.58, "optB88-vdW": -0.95, "HSE06-D3(BJ)": -0.9, "ωB97M-V": -0.81, "spread": "0.37 eV (48%)"}, "reaction_energy_with_the_by_product_in_the_gas_eV": {"rev-vdW-DF2": -0.57, "optB88-vdW": -0.83, "HSE06-D3(BJ)": -0.92, "ωB97M-V": -0.81}, "the_same_with_the_product_settled_to_a_lower_form_which_the_rates_do_not_use_eV": {"r²SCAN+rVV10": -0.99, "rev-vdW-DF2": -0.86, "optB88-vdW": -1.12, "HSE06-D3(BJ)": -1.21, "ωB97M-V": -1.11, "spread": "0.35 eV (35%)"}, "desorption_barrier_of_the_by_product_eV": {"r²SCAN+rVV10": 0.59, "rev-vdW-DF2": 0.47, "HSE06-D3(BJ)": 0.5, "ωB97M-V": 0.66}, "vibrations": "calculated", "log10_prefactor_per_second_at_250_C": 12.5}, "log10_rate_of_the_fastest_reaction_per_site_per_second": {"r²SCAN+rVV10": [3.8, 2.3, 1.2], "rev-vdW-DF2": [1.9, 0.6, -0.3], "optB88-vdW": [4.1, 3.8, 2.7], "HSE06-D3(BJ)": [4.1, 3.5, 2.3], "ωB97M-V": [4.0, 2.7, 1.5], "spread": [2.2, 3.2, 3.0]}, "other_reactions": [{"equation": "Hf(NEtMe)₄ → HfC₁₂H₃₂N₄*, with new covalent bonds, with further changes of bonds", "doubts": ["Some of these results are doubtful; see the notes after them."], "r²SCAN+rVV10": {"reaction_energy_eV": -2.15}, "notes_on_the_results": {"doubts": ["Bonds other than its own changed too, and the energies include that.", "Its reaction energy is that of a lower form of the product, to which no way was calculated."]}}]}}, "inhibitor_on_the_clean_surfaces": {"W(110)": {"cell": "1.13 nm², 64 atoms before the gas, 3×3 k-points and 540 eV", "whole_molecule": {"held_by": "2 bonds between its O and the face's W and 4 bonds between its C and the face's W", "shortest_distances_Å": {"its O to the face's W": 2.07, "its C to the face's W": 2.24}, "its_most_stretched_bond": "C–O, by 20%", "bader_charge_of_the_bound_molecule_e": -1.05, "binding_energy_eV": {"r²SCAN+rVV10": -2.76, "rev-vdW-DF2": -2.35, "optB88-vdW": -2.26, "spread": "0.50 eV (18%)"}, "vibrations": "calculated", "desorption": {"log10_prefactor_per_second_at_250_C": 18.8, "log10_rate_constant_per_second": {"r²SCAN+rVV10": [-13.9, -7.7, -3.4], "rev-vdW-DF2": [-9.1, -3.8, -0.2], "optB88-vdW": [-8.0, -2.9, 0.6], "spread": [5.9, 4.8, 4.0]}}}, "fastest_reaction_by_r²SCAN+rVV10_at_250_C": {"equation": "butanal → C₄H₇O* + H*, by C–H scission", "doubts": ["Some of these results are doubtful; see the notes after them."], "sort": "scission of one of its C–H bonds", "lengths_at_its_top_Å": {"C–H, parting": 1.56}, "bader_charge_of_the_gas's_atoms_at_its_end_e": -1.64, "barrier_eV": {"r²SCAN+rVV10": 0.34, "rev-vdW-DF2": 0.33, "optB88-vdW": 0.36, "spread": "0.03 eV (9%)"}, "vibrations": "calculated", "log10_prefactor_per_second_at_250_C": 13.2, "notes_on_the_results": {"doubts": ["By r²SCAN+rVV10 at 250 °C its H could return within a second, so its rate holds only if that H is carried off.", "Its reaction energy is that of a lower form of the product, to which no way was calculated."]}}, "log10_rate_of_the_fastest_reaction_per_site_per_second": {"r²SCAN+rVV10": [5.5, 5.4, 5.4], "rev-vdW-DF2": [5.5, 5.4, 5.4], "optB88-vdW": [5.5, 5.4, 5.4], "spread": [0.0, 0.0, 0.0]}}, "Si₃N₄": {"cell": "1.16 nm², 105 atoms before the gas, 1×1 k-points and 540 eV", "whole_molecule": {"held_by": "1 hydrogen bond between its O and the face's H", "shortest_distances_Å": {"its O to the face's H": 2.05}, "bader_charge_of_the_bound_molecule_e": -0.04, "binding_energy_eV": {"r²SCAN+rVV10": -0.71, "optB88-vdW": -0.8, "HSE06-D3(BJ)": -0.74, "ωB97M-V": -0.75}, "vibrations": "calculated", "desorption": {"log10_prefactor_per_second_at_250_C": 17.0, "log10_rate_constant_per_second": {"r²SCAN+rVV10": [9.8, 11.2, 12.1], "rev-vdW-DF2": [10.9, 12.0, 12.8], "optB88-vdW": [8.8, 10.4, 11.4], "HSE06-D3(BJ)": [9.5, 11.0, 11.9], "ωB97M-V": [9.4, 10.9, 11.8], "spread": [2.1, 1.6, 1.4]}}}, "fastest_reaction_by_r²SCAN+rVV10_at_250_C": {"equation": "butanal → C₄H₈O*, with new covalent bonds", "sort": "a reaction in which the face's Si–N bond parts", "lengths_at_its_top_Å": {"Si–N, parting": 1.89, "O–Si, forming": 2.53, "C–N, forming": 1.55}, "bader_charge_of_the_gas's_atoms_at_its_end_e": -0.49, "barrier_eV": {"r²SCAN+rVV10": 0.79, "rev-vdW-DF2": 0.74, "optB88-vdW": 0.89, "HSE06-D3(BJ)": 0.79, "ωB97M-V": 0.89, "spread": "0.15 eV (19%)"}, "vibrations": "calculated", "log10_prefactor_per_second_at_250_C": 11.2}, "log10_rate_of_the_fastest_reaction_per_site_per_second": {"r²SCAN+rVV10": [-2.8, -2.4, -2.2], "rev-vdW-DF2": [-3.2, -2.7, -3.0], "optB88-vdW": [-2.9, -2.5, -2.5], "HSE06-D3(BJ)": [-2.5, -2.1, -2.0], "ωB97M-V": [-3.5, -2.9]}, "other_reactions": [{"equation": "N–H* + butanal → N–(butanal·H)* (one of its paths)", "doubts": ["Some of these results are doubtful; see the notes after them."], "notes_on_the_results": {"doubts": ["At 250 °C its product mostly falls back.", "A neighbouring proton served, and at the path's end its group hasn't got the reacting group's own in return.", "Its reaction energy is that of a lower form of the product, to which no way was calculated."]}}, {"equation": "N–H* + butanal → N–(butanal·H)* (one of its paths)", "doubts": ["Some of these results are doubtful; see the notes after them."], "notes_on_the_results": {"doubts": ["Its reaction energy is that of a lower form of the product, to which no way was calculated."]}}, {"equation": "NH₂* + butanal → N=C₄H₈* + H₂O"}]}}, "inhibitor_layers": {"W(110)": {"form": "a layer of C₄H₇O from butanal, held by O–W and C–W bonds (butanal → C₄H₇O* + ½ H₂)", "height_Å": 5.2, "bonds_to_the_face": {"C–W": {"mean_Å": 2.38}, "O–W": {"for_each_molecule": 1.5, "mean_Å": 2.09}}, "share_of_the_face_hidden_from_above": 0.92, "widest_opening_from_above_Å": 1.2, "widest_opening_with_one_missing_Å": 2.7, "energy_of_adding_the_first_eV": {"r²SCAN+rVV10": -2.32, "rev-vdW-DF2": -2.05, "optB88-vdW": -1.98, "spread": "0.34 eV (15%)"}, "loss_by_H₂O": {"equation": "C₄H₇O* + H₂O → butanal + OH*", "doubts": ["Some of these results are doubtful; see the notes after them."], "top_eV": {"r²SCAN+rVV10": 0.64, "rev-vdW-DF2": 0.76, "optB88-vdW": 0.74, "spread": "0.12 eV (19%)"}, "reaction_energy_with_the_by_product_in_the_gas_eV": {"r²SCAN+rVV10": 1.0, "rev-vdW-DF2": 0.95, "optB88-vdW": 0.92, "spread": "0.08 eV (8%)"}, "vibrations": "calculated", "log10_rate_per_molecule_per_second": {"r²SCAN+rVV10": [-6.5, -5.0], "rev-vdW-DF2": [-7.9, -6.1, -4.9], "optB88-vdW": [-7.7, -4.8]}, "notes_on_the_results": {"doubts": ["A stretch of its way has no located saddle, and a higher one may lie there.", "The layer is crowded, in that its weakest molecule gains 0.4 eV less than a lone one in r²SCAN+rVV10. Any one molecule's loss can relieve that, so a fast loss may only thin the layer."]}}}, "Si₃N₄": {"doubts": ["Some of these results are doubtful; see the notes after them."], "height_Å": 5.4, "bonds_to_the_face": {"C–N": {"mean_Å": 1.43}, "O–Si": {"mean_Å": 1.67}}, "face's_protons_left_in_the_cell": {"N–H": 15}, "energy_of_adding_the_first_eV": {"r²SCAN+rVV10": -1.64, "rev-vdW-DF2": -1.47, "optB88-vdW": -1.55, "HSE06-D3(BJ)": -1.67, "ωB97M-V": -1.63, "spread": "0.20 eV (12%)"}, "notes_on_the_results": {"doubts": ["By r²SCAN+rVV10 this form wouldn't be taken up in 100 s at 100 Pa and then stay for a second, between 100 and 300 °C, so the layer may not form.", "The layer that we call full hides 18% of the face, not counting the face's own groups, and has an opening 9.6 Å wide. One more molecule can be added, and only our criterion on its energy stops the layer there."]}}}, "precursor_on_a_full_layer": {"W(110)": {"cell": "1.48 nm², with 156 atoms in the slab and its layer, 2×2 k-points and a cutoff of 540 eV", "whole_molecule": {"held_by": "no bond or hydrogen bond, going by distances", "shortest_distances_Å": {"its H to an inhibitor's H": 2.06}, "height_of_its_Hf_above_the_undisturbed_layer's_highest_heavy_atom_Å": 2.9, "bader_charge_of_the_bound_molecule_e": 0.02, "binding_energy_eV": {"r²SCAN+rVV10": -0.75, "rev-vdW-DF2": -0.58, "optB88-vdW": -0.92, "spread": "0.34 eV (45%)"}, "vibrations": "estimated", "desorption": {"log10_rate_constant_per_second": {"r²SCAN+rVV10": [12.9, "at once", "at once"], "rev-vdW-DF2": ["at once", "at once", "at once"], "optB88-vdW": [10.8, 12.6, "at once"]}}}, "fastest_reaction_by_r²SCAN+rVV10_at_250_C": {"equation": "Hf(NEtMe)₄ → C₁₂H₃₁HfN₄* + H*, by C–H scission", "doubts": ["Some of these results are doubtful; see the notes after them."], "sort": "scission of one of its C–H bonds", "lengths_at_its_top_Å": {"C–H, parting": 1.6}, "barrier_eV": {"r²SCAN+rVV10": 2.04, "rev-vdW-DF2": 2.11, "optB88-vdW": 2.13, "spread": "0.09 eV (4%)"}, "top_eV": {"r²SCAN+rVV10": 1.29, "rev-vdW-DF2": 1.53, "optB88-vdW": 1.21, "spread": "0.32 eV (25%)"}, "reaction_energy_eV": {"r²SCAN+rVV10": 0.75, "rev-vdW-DF2": 1.05, "optB88-vdW": 0.78, "spread": "0.30 eV (40%)"}, "vibrations": "estimated", "log10_prefactor_per_second_at_250_C": 12.3, "notes_on_the_results": {"doubts": ["By r²SCAN+rVV10 at 250 °C its H could return within a second, so its rate holds only if that H is carried off.", "Its saddle wasn't followed down to the reactants and the products."]}}, "log10_rate_of_the_fastest_reaction_per_site_per_second": {"r²SCAN+rVV10": [-18.3, -15.6, -13.8], "rev-vdW-DF2": [-21.1, -17.9, -15.7], "optB88-vdW": [-17.3, -14.8, -13.1], "spread": [3.8, 3.1]}}, "Si₃N₄": {"note": "These take the layer as given, though r²SCAN+rVV10 doesn't show it to stay at 150 or 250 or 350 °C.", "cell": "1.16 nm², with 118 atoms in the slab and its layer, 1×1 k-points and a cutoff of 540 eV", "doubts": ["Some of these results are doubtful; see the notes after them."], "not_searched": ["The clean face's reaction Hf(NEtMe)₄ → HfC₁₂H₃₂N₄*, with new covalent bonds, with further changes of bonds wasn't searched here."], "whole_molecule": {"held_by": "hydrogen bonding of its N to the face's H", "shortest_distances_Å": {"its N to the face's H": 2.33}, "height_of_its_Hf_above_the_undisturbed_layer's_highest_heavy_atom_Å": -1.1, "bader_charge_of_the_bound_molecule_e": 0.0, "binding_energy_eV": {"r²SCAN+rVV10": -1.3, "rev-vdW-DF2": -1.18, "optB88-vdW": -1.68, "HSE06-D3(BJ)": -1.42, "spread": "0.50 eV (38%)"}, "vibrations": "estimated", "desorption": {"log10_prefactor_per_second_at_250_C": 20.4, "log10_rate_constant_per_second": {"r²SCAN+rVV10": [6.3, 9.0, 10.8], "rev-vdW-DF2": [7.7, 10.1, 11.8], "optB88-vdW": [1.8, 5.4, 7.8], "HSE06-D3(BJ)": [4.8, 7.8, 9.8], "spread": [5.9, 4.7, 4.0]}}}, "fastest_reaction_by_r²SCAN+rVV10_at_250_C": {"equation": "N–H* + Hf(NEtMe)₄ → N–Hf(NEtMe)₃* + HNEtMe", "sort": "exchange of its NEtMe with the face's N–H", "lengths_at_its_top_Å": {"N–H, parting": 1.25, "H–N, forming": 1.36, "Hf–N, forming": 2.5}, "barrier_eV": {"rev-vdW-DF2": 0.7, "optB88-vdW": 0.7, "HSE06-D3(BJ)": 0.64}, "top_eV": {"rev-vdW-DF2": -0.48, "optB88-vdW": -0.98, "HSE06-D3(BJ)": -0.78}, "reaction_energy_with_the_by_product_in_the_gas_eV": {"r²SCAN+rVV10": -0.8, "rev-vdW-DF2": -0.69, "optB88-vdW": -1.06, "HSE06-D3(BJ)": -1.02, "spread": "0.37 eV (46%)"}, "desorption_barrier_of_the_by_product_eV": {"r²SCAN+rVV10": 0.51, "rev-vdW-DF2": 0.36, "optB88-vdW": 0.53, "HSE06-D3(BJ)": 0.4, "spread": "0.17 eV (33%)"}, "vibrations": "calculated and estimated", "log10_prefactor_per_second_at_250_C": 11.1}, "log10_rate_of_the_fastest_reaction_per_site_per_second": {"r²SCAN+rVV10": [1.0, 0.0], "rev-vdW-DF2": [0.3, -0.8, -1.6], "optB88-vdW": [3.7, 3.7, 2.4], "HSE06-D3(BJ)": [3.6, 2.0, 0.8]}, "other_reactions": [{"equation": "N–[C₄H₈O]* + Hf(NEtMe)₄ → N–Hf(NEtMe)₃* + [C₄H₈O]NEtMe*, where the inhibitor's group is in square brackets", "doubts": ["Some of these results are doubtful; see the notes after them."], "r²SCAN+rVV10": {"reaction_energy_eV": -0.19}, "notes_on_the_results": {"doubts": ["Its saddle wasn't followed down to the reactants and the products."]}}], "notes_on_the_results": {"doubts": ["The bound precursor comes within 2.8 Å of its periodic image, so its energy includes that contact."]}}}, "precursor_on_a_layer_with_one_molecule_missing": {"W(110)": {"cell": "1.48 nm², with 144 atoms in the slab and its layer, 2×2 k-points and a cutoff of 540 eV", "whole_molecule": {"held_by": "no bond or hydrogen bond, going by distances", "shortest_distances_Å": {"its H to the face's W": 2.49}, "height_of_its_Hf_above_the_undisturbed_layer's_highest_heavy_atom_Å": 2.1, "bader_charge_of_the_bound_molecule_e": 0.04, "binding_energy_eV": {"r²SCAN+rVV10": -1.12, "rev-vdW-DF2": -0.92, "optB88-vdW": -1.35, "spread": "0.43 eV (38%)"}, "vibrations": "estimated", "desorption": {"log10_prefactor_per_second_at_250_C": 20.4, "log10_rate_constant_per_second": {"r²SCAN+rVV10": [8.5, 10.8, 12.3], "rev-vdW-DF2": [10.8, 12.6, "at once"], "optB88-vdW": [5.7, 8.5, 10.4], "spread": [5.1, 4.1, null]}}}, "fastest_reaction_by_r²SCAN+rVV10_at_250_C": {"equation": "Hf(NEtMe)₄ → C₁₂H₃₁HfN₄* + H*, by C–H scission", "doubts": ["Some of these results are doubtful; see the notes after them."], "sort": "scission of one of its C–H bonds", "lengths_at_its_top_Å": {"C–H, parting": 1.71}, "barrier_eV": {"r²SCAN+rVV10": 0.86, "rev-vdW-DF2": 0.84, "optB88-vdW": 0.91, "spread": "0.07 eV (8%)"}, "reaction_energy_eV": {"r²SCAN+rVV10": -0.79, "optB88-vdW": -1.01}, "vibrations": "estimated", "log10_prefactor_per_second_at_250_C": 13.3, "notes_on_the_results": {"doubts": ["By r²SCAN+rVV10 at 250 °C its H could return within a second, so its rate holds only if that H is carried off.", "Its product has a HfC₁₂H₃₁N₄ with no bond to the face or the layer. Whether that would stay wasn't calculated."]}}, "log10_rate_of_the_fastest_reaction_per_site_per_second": {"r²SCAN+rVV10": [1.1, 0.2, -0.4], "rev-vdW-DF2": [-1.1, -1.5, -1.8], "optB88-vdW": [3.2, 2.0, 1.1], "spread": [4.3, 3.5, 2.9]}}, "Si₃N₄": "The cell holds one molecule, so this is the clean surface."}, "comparison": {"about": "These are calculated steps on ideal slabs, and no forecast of whether or where a film grows, even where the methods agree. A rule that we built on such steps called 22 of 50 published cases of selective deposition rightly (44%), where always saying “no selectivity” gets 25. What follows comes from the same states as the rates above. The precursor's uptake is how often an empty site gains it for at least a second. Where the bound molecule stays that long, every collision is assumed to count, less any that a calculated saddle before that state turns back. Otherwise it's the collisions times the chance of its likeliest reaction that leaves its central atom there. It has a range where a product can fall back or carry that atom off, or where the whole molecule, if it ignored its neighbours, would fill most sites but leaves within a second, as the further step that uses that state up takes a second or no time. Where r²SCAN+rVV10 has a by-product leave within that second, its calculated exit is the further step, and gives no range. By our own criterion the inhibitor stays where a lone molecule takes the layer's form within 100 s at 100 Pa, and then can't return to the gas within a second. A form that loses an H to a metal, or an acidic one to a bare metallic nitride's N or a metal's adsorbed O (whose hop to the metal is assumed), stays instead unless it's over 0.2 eV uphill in free energy, with that H adsorbed or gone as H₂ at 0.1 Pa, and always where we lack the H's energy. The layer is then taken to be complete, unless heat removes one of its molecules, or takes one over the top of a scission on a metal (other than a β hydrogen's), within a second, which may only thin it, and the precursor then has no rate. Nor has it where a form that wouldn't last crosses such a top, or loses one of two fragments other than H, sooner than it returns to the gas. Otherwise, where no form stays the surface is taken to be clean, though a few molecules may still break there, and where only another form does, whose layer wasn't calculated, the precursor has no rate. A layer is full by our own cut-off on what a further molecule gains, and a missing molecule's site is as it was before the inhibitor came. Further bonds, cross-links and reactions of a molecule's leftover ligands are left out, and only a few sorts of loss were searched. A form that has given off a by-product is assumed not to return, though on a hydroxylated oxide it might, by taking a neighbouring OH's proton.", "the_inhibitor's_fate": {"W(110)": {"note": "These leave out its decomposition, which has no calculated rate.", "r²SCAN+rVV10": ["stays unless it decomposes", "stays unless it decomposes", "stays unless it decomposes"], "rev-vdW-DF2": ["stays unless it decomposes", "stays unless it decomposes", "stays unless it decomposes"], "optB88-vdW": ["stays unless it decomposes", "stays unless it decomposes", "stays unless it decomposes"]}, "Si₃N₄": {"note": "These leave out its decomposition, which has no calculated rate.", "r²SCAN+rVV10": ["reacts too slowly to stay", "reacts too slowly to stay", "reacts too slowly to stay"], "rev-vdW-DF2": ["reacts too slowly to stay", "reacts too slowly to stay", "doesn't stay"], "optB88-vdW": ["reacts too slowly to stay", "reacts too slowly to stay", "doesn't stay"], "HSE06-D3(BJ)": ["reacts too slowly to stay", "reacts too slowly to stay", "stays"], "ωB97M-V": ["reacts too slowly to stay", "reacts too slowly to stay", "reacts too slowly to stay"]}}, "log10_of_the_precursor's_uptake_on_W(110)_over_that_on_Si₃N₄": {"without the inhibitor": {"r²SCAN+rVV10": [0.3, 1.7, 2.8], "rev-vdW-DF2": [2.2, 3.5, 4.3], "optB88-vdW": [0.0, 0.3, 1.3], "spread": [2.2, 3.2, 3.0]}}, "at_250_C": {"the inhibitor": "By r²SCAN+rVV10, on W(110) the inhibitor stays unless it decomposes, and on Si₃N₄ it reacts too slowly to stay. On W(110) no rate is given for the layer's loss by heat. On Si₃N₄ the inhibitor would react in about 10^2.4 s, so a longer dose or a slightly lower barrier would leave some of it.", "without the inhibitor": "By r²SCAN+rVV10, on W(110) the precursor binds by 3.8 eV and stays, and is assumed to be taken up at every collision, which is an upper limit, as any barrier on its way in is left out. On Si₃N₄ the precursor is taken up by reacting (N–H* + Hf(NEtMe)₄ → N–Hf(NEtMe)₃* + HNEtMe), at about 10^2 s⁻¹. Its calculated uptake is at least tenfold faster on W(110) by r²SCAN+rVV10 and rev-vdW-DF2, but within tenfold on the two by optB88-vdW. It's over 1 s⁻¹ on both by all 3 methods."}}, "run_times": {"about": "Measured hours of all the calculations that this pair draws on, most of which other records share. A card is a GPU.", "programs": ["dft", "dft", "PET-MAD-S 1.6.0", "dft-python", "simple-dftd3 1.7"], "r²SCAN+rVV10": {"core_hours": 1656.53}, "rev-vdW-DF2": {"core_hours": 133.8}, "optB88-vdW": {"core_hours": 175.04}, "HSE06-D3(BJ)": {"core_hours": 31.96, "card_hours": 0.14}, "ωB97M-V": {"core_hours": 12.88, "card_hours": 0.39}, "searches, and other runs": {"core_hours": 615.43, "card_hours": 0.28}}}